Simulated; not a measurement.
{"formula": "CeMnH5", "space_group": "Cmcm", "property": "optical response and colour of a metal", "method": {"name": "r²SCAN", "program": "dft", "known_error": "In our tests on 21 metals, its reflectance near 633 nm missed the measured one by 4 percentage points in the median, but by 19 to 28 in copper, TiN and AuAl₂, and in an earlier test by 38 in VN."}, "notes": ["The spectrum is that of independent particles, without local fields or spin–orbit coupling. The free electrons' damping isn't calculated, but taken as 0.1 eV. The transitions between bands are smeared by 0.1 eV, and their lifetimes, which would smooth peaks and dips, are left out.", "A reflectance is a flat surface's at normal incidence, and the colour is that of its mirror reflection in daylight. They and ε are means over polarisations. The film is free-standing and has that mean ε, and the sunlight is AM1.5G. The sphere is far smaller than the wavelength, and a value for a range is a mean over photon energy. The dip is the lowest clear local minimum from 390 to 750 nm, and its place is only rough.", "These are the figures of the magnetic order that is given, and can change much with that order. The plasma energy and colour can be far off if the moments are false. Correlation, which makes the electrons of a narrow f band heavier, is left out, so the real plasma energies are probably lower. r²SCAN misplaces the f levels of Ce, so the transitions from or to them are unreliable.", "The remaining notes are on the crystal's structure and ground state.", "r²SCAN leaves the 4f electron of trivalent Ce at the Fermi level, which can make an insulator a metal. A partly filled 4f shell has several states in r²SCAN, and a calculation can end in one that is up to 0.1 eV per atom above the lowest.", "r²SCAN can give a metal moments that are too large, or that the real one lacks, and can choose the wrong order."], "caution": "Some of these results are doubtful; see the notes after them.", "structure": {"cell": {"a": 4.809, "b": 7.968, "c": 6.21}, "sites": [["Ce", "4c", 0, 0.3486, 0.25], ["Mn", "4a", 0, 0, 0], ["H", "4c", 0, 0.9023, 0.25], ["H", "16h", 0.2477, 0.3775, 0.5726]], "relaxed_in": "r²SCAN", "starting_structure": "a guess, made by putting other elements into another crystal's structure, and relaxing or resizing it with learned potentials"}, "values": {"unscreened_plasma_energy_of_free_electrons_eV": null, "polarisation_of_plasmon_and_onset": "none, as they are those of the mean ε", "lowest_plasmon_eV": null, "interband_onset_eV": null, "reflectance_percent": {"450 nm": 27, "550 nm": 25, "633 nm": 21, "650 nm": 21}, "permittivity_at_633_nm": {"ε1": 6.1, "ε2": 2.9}, "dip_in_reflectance": {"wavelength_nm": 690, "reflectance_percent": 19}, "interband_ε2": {"0.5 eV": 20, "0.75 eV": 17, "1 eV": 11, "1.25 eV": 6.9, "1.5 eV": 4.7, "2 eV": 3.0, "3 eV": 4.7, "5 eV": 6.2}, "colour_CIELAB": {"L*": 56, "a*": -3, "b*": -3, "C*": 5}, "sunlight_absorbed_by_an_opaque_piece_percent": 72, "daylight_through_a_10_nm_film_percent": 64, "width_of_hyperbolic_range_eV": 0.0, "absorption_of_a_small_sphere_in_water_um2_per_um3": {"400 to 700 nm": 9.8, "700 to 1350 nm": 9.5}, "mean_interband_ε2_from_800_to_2500_nm": 11}, "ground_state": {"method": "r²SCAN", "program": "dft", "energy_above_hull_meV_per_atom": 10, "magnetic_order": "ferrimagnetic"}, "notes_on_the_results": {"notes": ["In this method it is a semimetal, whose few free carriers depend on how the Fermi level is smeared. Their plasma energy comes out about 0.6 eV (0.8 along a, 0.3 along b and 0.6 along c), which is too rough to count as a value, and the plasmon gets none either.", "Up to 8 eV, the mean ε₂ of the transitions between bands has local peaks of 5.5 at 2.8 eV and 7.3 at 5.8 eV. It is already over 1 at 0.3 eV, the lowest energy that is looked at, so no onset is given.", "At 633 nm, depending on the polarisation, it reflects 18% along a, 25% along b and 21% along c, a contrast of 7 points.", "Between 0.5 and 5 eV, a small sphere of it in water absorbs with its most prominent peak at 1.44 eV, where its cross-section for each volume is 11 μm² per μm³ and ε is 2.4 + 4.7i for the polarisation that absorbs most. By 5 eV that cross-section has risen further, to 26. The sphere's plasmon needs ε₁ near −3.5 and a small ε₂.", "From 0.75 eV to 1.18 eV, ε₁ is negative for one polarisation and positive for another. But to count as hyperbolic it has to be larger in size than ε₂ in both, and no such range is 0.05 eV wide. Within that stretch it comes nearest at 0.88 eV, where ε is 6.2 + 10i along a, 8.1 + 13i along b and −4.3 + 16i along c.", "The remaining notes are on the crystal's structure and ground state.", "The crystal's relaxation began in space group C2/m with 14 atoms in the primitive cell, and ended within 0.03 Å of the higher symmetry of space group Cmcm.", "The ground state's bands, in r²SCAN, touch or overlap only slightly, and that functional can close a real gap."]}, "run_times": {"this_property": ["r²SCAN single point with independent-particle optics (14 atoms, 768 k-points, 77 empty bands, k·p interpolation between the k-points, spin-polarised): 45 min on 16 vCPUs (Intel Xeon)."]}}